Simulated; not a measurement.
{"formula": "GaAlSb2", "space_group": "R3m", "property": "electronic permittivity and Born charges", "method": {"name": "HSE06 perturbation theory, with the ions held, on the structure from r²SCAN+rVV10", "program": "dft", "known_error": "In our tests of HSE06 on 19 crystals without moments, the electronic permittivity was typically 2% from the measured one, and at worst 35% too low."}, "notes": ["The structure's stability wasn't tested in HSE06.", "The values leave out spin–orbit coupling.", "The remaining notes are on the crystal's structure and ground state.", "Without spin–orbit coupling, a narrow gap in r²SCAN+rVV10 of a compound of Sb, Te, Hg or Tl can be too wide as well as too narrow.", "With spin–orbit coupling a gap in r²SCAN+rVV10 is usually too narrow, so it needn't be nearer the real one than the gap without."], "caution": "Some of these results are doubtful; see the notes after them.", "structure": {"cell": {"a": 4.337, "c": 21.236}, "sites": [["Ga", "3a", 0, 0, 0], ["Al", "3a", 0, 0, 0.4997], ["Sb", "3a", 0, 0, 0.1246], ["Sb", "3a", 0, 0, 0.6253]], "relaxed_in": "r²SCAN+rVV10", "starting_structure": "a calculated one from the Materials Project"}, "values": {"electronic_permittivity": null, "refractive_index": null, "principal_refractive_indices": null, "birefringence": null, "reflectance_below_the_gap": null, "electronic_polarisability_Å3_per_formula_unit": null, "electronic_permittivity_tensor": null, "born_charges_e": null}, "ground_state": {"method": "r²SCAN+rVV10", "program": "dft", "energy_above_hull_meV_per_atom": 3, "magnetic_order": "none"}, "notes_on_the_results": {"notes": ["The numbers that follow are only as calculated, and are too unsure to count as results. The response to a field didn't converge with the k-points of our usual mesh, nor with those of a finer one.", "Electronic permittivity ε∞, with the ions held: 11.36 in the plane of a and b and 11.25 along c, with a mean of 11.32. Well below the gap and above the vibrations, the mean gives a refractive index of 3.365, and the birefringence is 0.017, with the lower index for a field along c.", "Born charges in e, as means over directions: Ga +1.89, Al +1.76, Sb1 −1.85, Sb2 −1.80.", "Where the gap without exact exchange is narrow or closed, as it is here, HSE06's electronic permittivity can be far off."]}, "run_times": {"this_property": ["HSE06 single point (4 atoms, 64 k-points): 11 s on 16 vCPUs (AMD EPYC).", "HSE06 DFPT permittivity and Born charges with their ground state, 2 runs (4 atoms): 2.7 min (64 k-points) and 6.3 min (256 k-points) on 16 vCPUs (AMD EPYC).", "Together these used 2.4 vCPU-hours."]}}